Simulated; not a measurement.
{"series": "Binding of C₂H₄NO₂⁻, to give Sn(II) with n × glycinate, at a net charge of +2 − n", "what_changes": "the number of ligands, n", "about": "These values are gathered from the members' own records, and the series may have further members that aren't given here. A pair of members is compared in the methods that have both. The methods disagree on it if two put it in opposite orders, each by more than any stated margin, and it's otherwise too close to tell if one is within that margin. Signs are counted likewise. A percentage is null where the mean size is within the margin. Agreement between methods doesn't show that they're right.", "quantities": [{"quantity": "log₁₀ K of binding, with 12 outer waters", "methods_and_checks": ["Single points in def2-TZVPD and SMD water, with any CCSD(T) in a local approximation (DLPNO) and near its basis limit, on B3LYP-D4's structures and vibrations of the lowest forms that a learned potential proposed, at 25 °C. Any CCSD(T) has ωB97M-V's outer waters. All methods share their arrangements, which scatter by about 6 kJ/mol a solute, so small differences between members may be chance. Against 553 binding constants that were measured, or follow from measured constants, ωB97M-V's values with 12 outer waters were 2.5 powers of ten off on average (50% of their mean size), with a mean error of +1.8. The other methods' average misses were: PBE0-D3(BJ) 3.3, r²SCAN-D4 2.9, CCSD(T) 2.5 (on 131). Between like-charged cases that differ only in the ion or the ligand, the 2741 changes were off by 67% of their measured mean size, and 92% of the 1754 of a power of ten or more had the right sign. Within one oxidation state, the 2708 changes were off by 67% of their measured mean size, and 92% of the 1736 of a power of ten or more had the right sign. The check of ωB97M-V, whose marks were 2 powers of ten, 50% and 85%, was missed."], "members": [{"member": "n = 1", "note": "[Sn(H₂O)₅]²⁺ + C₂H₄NO₂⁻ ⇌ [Sn(C₂H₄NO₂)(H₂O)₂]⁺ + 3 H₂O.", "ωB97M-V": 7.9, "PBE0-D3(BJ)": 9.1, "r²SCAN-D4": 7.5, "CCSD(T)": 10.8}, {"member": "n = 2", "note": "[Sn(C₂H₄NO₂)(H₂O)₂]⁺ + C₂H₄NO₂⁻ ⇌ [Sn(C₂H₄NO₂)₂] + 2 H₂O.", "ωB97M-V": 5.2, "PBE0-D3(BJ)": 5.1, "r²SCAN-D4": 3.8, "CCSD(T)": 6.2}], "agreement": {"margin": 0.5, "all methods": {"on_each_member's_sign": {"agree": 2, "disagree": 0}, "on_each_pair's_order": {"agree": 1, "disagree": 0}}, "PBE0-D3(BJ) against ωB97M-V": {"on_each_member's_sign": {"agree": 2, "disagree": 0}, "on_each_pair's_order": {"agree": 1, "disagree": 0}, "mean_difference": 0.55, "mean_absolute_difference_as_percent_of_the_mean_size": 9.9, "mean_absolute_difference_in_changes_between_members_as_percent_of_their_mean_size": 48.1}, "r²SCAN-D4 against ωB97M-V": {"on_each_member's_sign": {"agree": 2, "disagree": 0}, "on_each_pair's_order": {"agree": 1, "disagree": 0}, "mean_difference": -0.9, "mean_absolute_difference_as_percent_of_the_mean_size": 13.7, "mean_absolute_difference_in_changes_between_members_as_percent_of_their_mean_size": 37.0}, "CCSD(T) against ωB97M-V": {"on_each_member's_sign": {"agree": 2, "disagree": 0}, "on_each_pair's_order": {"agree": 1, "disagree": 0}, "mean_difference": 1.95, "mean_absolute_difference_as_percent_of_the_mean_size": 29.8, "mean_absolute_difference_in_changes_between_members_as_percent_of_their_mean_size": 70.4}}}, {"quantity": "log₁₀ K of binding, with no outer waters", "methods_and_checks": ["Single points in def2-TZVPD and SMD water, with any CCSD(T) in a local approximation (DLPNO) and near its basis limit, on B3LYP-D4's structures and vibrations of the lowest forms that a learned potential proposed, at 25 °C. Each species' form was chosen by ωB97M-V, allowing for outer waters, and so needn't be its lowest without them, or in another method. Against 553 binding constants that were measured, or follow from measured constants, ωB97M-V's values with no outer waters were 9.3 powers of ten off on average (185% of their mean size), with a mean error of +9.3. The other methods' average misses were: PBE0-D3(BJ) 10.0, r²SCAN-D4 10.1, LC-ωPBE-D3(BJ) 10.4, CCSD(T) 9.1 (on 188). Between like-charged cases that differ only in the ion or the ligand, the 2741 changes were off by 121% of their measured mean size, and 93% of the 1754 of a power of ten or more had the right sign. Within one oxidation state, the 2708 changes were off by 120% of their measured mean size, and 93% of the 1736 of a power of ten or more had the right sign. The check of ωB97M-V, whose marks were 2 powers of ten, 50% and 85%, was missed."], "members": [{"member": "n = 1", "note": "[Sn(H₂O)₅]²⁺ + C₂H₄NO₂⁻ ⇌ [Sn(C₂H₄NO₂)(H₂O)₂]⁺ + 3 H₂O.", "ωB97M-V": 17.5, "PBE0-D3(BJ)": 18.3, "r²SCAN-D4": 17.4, "LC-ωPBE-D3(BJ)": 19.7, "CCSD(T)": 20.3}, {"member": "n = 2", "note": "[Sn(C₂H₄NO₂)(H₂O)₂]⁺ + C₂H₄NO₂⁻ ⇌ [Sn(C₂H₄NO₂)₂] + 2 H₂O.", "ωB97M-V": 14.0, "PBE0-D3(BJ)": 14.1, "r²SCAN-D4": 14.3, "LC-ωPBE-D3(BJ)": 15.1, "CCSD(T)": 14.9}], "agreement": {"margin": 0.5, "all methods": {"on_each_member's_sign": {"agree": 2, "disagree": 0}, "on_each_pair's_order": {"agree": 1, "disagree": 0}}, "PBE0-D3(BJ) against ωB97M-V": {"on_each_member's_sign": {"agree": 2, "disagree": 0}, "on_each_pair's_order": {"agree": 1, "disagree": 0}, "mean_difference": 0.45, "mean_absolute_difference_as_percent_of_the_mean_size": 2.9, "mean_absolute_difference_in_changes_between_members_as_percent_of_their_mean_size": 20.0}, "r²SCAN-D4 against ωB97M-V": {"on_each_member's_sign": {"agree": 2, "disagree": 0}, "on_each_pair's_order": {"agree": 1, "disagree": 0}, "mean_difference": 0.1, "mean_absolute_difference_as_percent_of_the_mean_size": 1.3, "mean_absolute_difference_in_changes_between_members_as_percent_of_their_mean_size": 11.4}, "LC-ωPBE-D3(BJ) against ωB97M-V": {"on_each_member's_sign": {"agree": 2, "disagree": 0}, "on_each_pair's_order": {"agree": 1, "disagree": 0}, "mean_difference": 1.65, "mean_absolute_difference_as_percent_of_the_mean_size": 10.5, "mean_absolute_difference_in_changes_between_members_as_percent_of_their_mean_size": 31.4}, "CCSD(T) against ωB97M-V": {"on_each_member's_sign": {"agree": 2, "disagree": 0}, "on_each_pair's_order": {"agree": 1, "disagree": 0}, "mean_difference": 1.85, "mean_absolute_difference_as_percent_of_the_mean_size": 11.7, "mean_absolute_difference_in_changes_between_members_as_percent_of_their_mean_size": 54.3}}}, {"quantity": "the product's shortest bond from the centre to that ligand, in Å", "methods_and_checks": ["B3LYP-D4 in C-PCM water, with no outer waters. Each species' form was chosen by ωB97M-V, allowing for outer waters, and so needn't be its lowest without them, or in another method."], "members": [{"member": "n = 1", "note": "In [Sn(C₂H₄NO₂)(H₂O)₂]⁺.", "B3LYP-D4": 2.23}, {"member": "n = 2", "note": "In [Sn(C₂H₄NO₂)₂].", "B3LYP-D4": 2.214}]}]}